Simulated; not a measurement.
{"series": "AlN with 4 In on cation sites, in a cell of 48 formula units, as a film", "what_changes": "the strain", "about": "These values are gathered from the members' own records, and the series may have further members that aren't given here. A pair of members is compared in the methods that have both. The methods disagree on it if two put it in opposite orders, each by more than any stated margin, and it's otherwise too close to tell if one is within that margin. Signs are counted likewise. A percentage is null where the mean size is within the margin. Agreement between methods doesn't show that they're right.", "quantities": [{"quantity": "the wurtzite phase's gap, in eV", "methods_and_checks": ["DFT, from structures that the learned potential PET-MAD proposed. Each semilocal functional has its own relaxations, and any other method is a single point on those of r²SCAN+rVV10. A film is a bulk cell, strained from its own composition's stress-free wurtzite phase. The gap counts a defect's level. The nearest checks against measurements follow. The HSE06 gap, against AlScN, AlBN, AlYN and ZnMgO films: 12% off on 13 values (mark 10%); the changes are 39% off; 7 of 8 go the right way. This missed our marks."], "members": [{"member": "-3%", "r²SCAN+rVV10": 4.26, "r²SCAN": 4.27, "PBEsol": 3.58, "LDA": 3.82, "HSE06": 5.06}, {"member": "-2%", "r²SCAN+rVV10": 4.23, "r²SCAN": 4.23, "PBEsol": 3.56, "LDA": 3.8, "HSE06": 5.02}, {"member": "-1%", "r²SCAN+rVV10": 4.15, "r²SCAN": 4.16, "PBEsol": 3.5, "LDA": 3.74, "HSE06": 4.94}, {"member": "0%", "r²SCAN+rVV10": 4.01, "r²SCAN": 4.02, "PBEsol": 3.36, "LDA": 3.6, "HSE06": 4.79}, {"member": "1%", "r²SCAN+rVV10": 3.85, "r²SCAN": 3.86, "PBEsol": 3.2, "LDA": 3.44, "HSE06": 4.62}, {"member": "2%", "r²SCAN+rVV10": 3.68, "r²SCAN": 3.69, "PBEsol": 3.04, "LDA": 3.28, "HSE06": 4.45}, {"member": "3%", "r²SCAN+rVV10": 3.51, "r²SCAN": 3.53, "PBEsol": 2.88, "LDA": 3.11, "HSE06": 4.28}], "agreement": {"margin": 0.03, "all methods": {"on_each_member's_sign": {"agree": 7, "disagree": 0}, "on_each_pair's_order": {"agree": 20, "disagree": 0, "too_close_to_tell": 1}}, "r²SCAN against r²SCAN+rVV10": {"on_each_member's_sign": {"agree": 7, "disagree": 0}, "on_each_pair's_order": {"agree": 20, "disagree": 0, "too_close_to_tell": 1}, "mean_difference": 0.01, "mean_absolute_difference_as_percent_of_the_mean_size": 0.3, "mean_absolute_difference_in_changes_between_members_as_percent_of_their_mean_size": 1.6}, "PBEsol against r²SCAN+rVV10": {"on_each_member's_sign": {"agree": 7, "disagree": 0}, "on_each_pair's_order": {"agree": 20, "disagree": 0, "too_close_to_tell": 1}, "mean_difference": -0.653, "mean_absolute_difference_as_percent_of_the_mean_size": 16.5, "mean_absolute_difference_in_changes_between_members_as_percent_of_their_mean_size": 5.8}, "LDA against r²SCAN+rVV10": {"on_each_member's_sign": {"agree": 7, "disagree": 0}, "on_each_pair's_order": {"agree": 20, "disagree": 0, "too_close_to_tell": 1}, "mean_difference": -0.414, "mean_absolute_difference_as_percent_of_the_mean_size": 10.5, "mean_absolute_difference_in_changes_between_members_as_percent_of_their_mean_size": 4.9}, "HSE06 against r²SCAN+rVV10": {"on_each_member's_sign": {"agree": 7, "disagree": 0}, "on_each_pair's_order": {"agree": 20, "disagree": 0, "too_close_to_tell": 1}, "mean_difference": 0.781, "mean_absolute_difference_as_percent_of_the_mean_size": 19.8, "mean_absolute_difference_in_changes_between_members_as_percent_of_their_mean_size": 4.1}}}, {"quantity": "the barrier to uniform reversal by the layered hexagonal structure, in meV per formula unit", "methods_and_checks": ["DFT, from structures that the learned potential PET-MAD proposed. Each semilocal functional has its own relaxations, and any other method is a single point on those of r²SCAN+rVV10. A film is a bulk cell, strained from its own composition's stress-free wurtzite phase. A barrier is its top over the starting state, so it leaves out the larger climb from any lower structure on the way. Barriers have no measured values. The nearest checks against measurements follow, for r²SCAN+rVV10. The steepest slope of a uniform reversal's energy against its polarisation, in stress-free cells, against alloy films' coercive fields: 4.0 times as large on 9 values (mark 50%). This missed our marks. In clamped AlScN it's 6 times. Films switch by nuclei and moving walls. That slope's relative changes, against those of coercive fields: the changes are 39% off; 12 of 14 go the right way. This met our marks."], "members": [{"member": "-3%", "r²SCAN+rVV10": 732.0, "r²SCAN": 722.3, "PBEsol": 694.7, "LDA": 720.5, "HSE06": 722.6}, {"member": "-2%", "r²SCAN+rVV10": 641.6, "r²SCAN": 640.0, "PBEsol": 602.1, "LDA": 622.9, "HSE06": 634.0}, {"member": "-1%", "r²SCAN+rVV10": 554.3, "r²SCAN": 555.5, "PBEsol": 516.1, "LDA": 532.4, "HSE06": 548.3}, {"member": "0%", "r²SCAN+rVV10": 473.1, "r²SCAN": 476.6, "PBEsol": 436.6, "LDA": 449.1, "HSE06": 468.6}, {"member": "1%", "r²SCAN+rVV10": 397.3, "r²SCAN": 402.6, "PBEsol": 363.0, "LDA": 371.9, "HSE06": 394.1}, {"member": "2%", "r²SCAN+rVV10": 326.2, "r²SCAN": 332.9, "PBEsol": 294.2, "LDA": 300.0, "HSE06": 324.1}, {"member": "3%", "r²SCAN+rVV10": 258.9, "r²SCAN": 266.7, "PBEsol": 229.7, "LDA": 232.7, "HSE06": 257.9}], "agreement": {"margin": 2.0, "all methods": {"on_each_member's_sign": {"agree": 7, "disagree": 0}, "on_each_pair's_order": {"agree": 21, "disagree": 0}}, "r²SCAN against r²SCAN+rVV10": {"on_each_member's_sign": {"agree": 7, "disagree": 0}, "on_each_pair's_order": {"agree": 21, "disagree": 0}, "mean_difference": 1.89, "mean_absolute_difference_as_percent_of_the_mean_size": 1.1, "mean_absolute_difference_in_changes_between_members_as_percent_of_their_mean_size": 3.3}, "PBEsol against r²SCAN+rVV10": {"on_each_member's_sign": {"agree": 7, "disagree": 0}, "on_each_pair's_order": {"agree": 21, "disagree": 0}, "mean_difference": -35.3, "mean_absolute_difference_as_percent_of_the_mean_size": 7.3, "mean_absolute_difference_in_changes_between_members_as_percent_of_their_mean_size": 2.1}, "LDA against r²SCAN+rVV10": {"on_each_member's_sign": {"agree": 7, "disagree": 0}, "on_each_pair's_order": {"agree": 21, "disagree": 0}, "mean_difference": -22.0, "mean_absolute_difference_as_percent_of_the_mean_size": 4.5, "mean_absolute_difference_in_changes_between_members_as_percent_of_their_mean_size": 2.8}, "HSE06 against r²SCAN+rVV10": {"on_each_member's_sign": {"agree": 7, "disagree": 0}, "on_each_pair's_order": {"agree": 21, "disagree": 0}, "mean_difference": -4.83, "mean_absolute_difference_as_percent_of_the_mean_size": 1.0, "mean_absolute_difference_in_changes_between_members_as_percent_of_their_mean_size": 1.8}}}, {"quantity": "the barrier on the lowest free path found, in meV per formula unit", "methods_and_checks": ["DFT, from structures that the learned potential PET-MAD proposed. Each semilocal functional has its own relaxations, and any other method is a single point on those of r²SCAN+rVV10. A film is a bulk cell, strained from its own composition's stress-free wurtzite phase. A barrier is its top over the starting state, so it leaves out the larger climb from any lower structure on the way. On a free path the rows of atoms needn't reverse in step, so its barrier depends on the cell's size. The main method is r²SCAN+rVV10. The other methods have only the saddle that is highest in the main one. Barriers have no measured values. The nearest checks against measurements follow, for r²SCAN+rVV10. The steepest slope of a uniform reversal's energy against its polarisation, in stress-free cells, against alloy films' coercive fields: 4.0 times as large on 9 values (mark 50%). This missed our marks. In clamped AlScN it's 6 times. Films switch by nuclei and moving walls. That slope's relative changes, against those of coercive fields: the changes are 39% off; 12 of 14 go the right way. This met our marks."], "members": [{"member": "-3%", "r²SCAN+rVV10": 104.4, "r²SCAN": 99.3, "PBEsol": 102.8, "LDA": 107.6, "HSE06": 100.0}, {"member": "-2%", "r²SCAN+rVV10": 100.7, "r²SCAN": 95.7, "PBEsol": 99.1, "LDA": 103.5, "HSE06": 96.0}, {"member": "-1%", "r²SCAN+rVV10": 97.5, "r²SCAN": 92.9, "PBEsol": 95.7, "LDA": 99.8, "HSE06": 93.2}, {"member": "0%", "r²SCAN+rVV10": 93.5, "r²SCAN": 89.3, "PBEsol": 91.6, "LDA": 95.6, "HSE06": 89.6}, {"member": "1%", "r²SCAN+rVV10": 89.3, "r²SCAN": 85.4, "PBEsol": 87.1, "LDA": 90.8, "HSE06": 85.7}, {"member": "2%", "r²SCAN+rVV10": 85.6, "r²SCAN": 82.6, "PBEsol": 82.9, "LDA": 86.2, "HSE06": 82.9}, {"member": "3%", "r²SCAN+rVV10": 78.3, "r²SCAN": 75.5, "PBEsol": 75.7, "LDA": 78.7, "HSE06": 75.8}], "agreement": {"margin": 2.0, "all methods": {"on_each_member's_sign": {"agree": 7, "disagree": 0}, "on_each_pair's_order": {"agree": 21, "disagree": 0}}, "r²SCAN against r²SCAN+rVV10": {"on_each_member's_sign": {"agree": 7, "disagree": 0}, "on_each_pair's_order": {"agree": 21, "disagree": 0}, "mean_difference": -4.09, "mean_absolute_difference_as_percent_of_the_mean_size": 4.4, "mean_absolute_difference_in_changes_between_members_as_percent_of_their_mean_size": 9.9}, "PBEsol against r²SCAN+rVV10": {"on_each_member's_sign": {"agree": 7, "disagree": 0}, "on_each_pair's_order": {"agree": 21, "disagree": 0}, "mean_difference": -2.06, "mean_absolute_difference_as_percent_of_the_mean_size": 2.2, "mean_absolute_difference_in_changes_between_members_as_percent_of_their_mean_size": 4.9}, "LDA against r²SCAN+rVV10": {"on_each_member's_sign": {"agree": 7, "disagree": 0}, "on_each_pair's_order": {"agree": 21, "disagree": 0}, "mean_difference": 1.84, "mean_absolute_difference_as_percent_of_the_mean_size": 2.0, "mean_absolute_difference_in_changes_between_members_as_percent_of_their_mean_size": 11.7}, "HSE06 against r²SCAN+rVV10": {"on_each_member's_sign": {"agree": 7, "disagree": 0}, "on_each_pair's_order": {"agree": 21, "disagree": 0}, "mean_difference": -3.73, "mean_absolute_difference_as_percent_of_the_mean_size": 4.0, "mean_absolute_difference_in_changes_between_members_as_percent_of_their_mean_size": 9.2}}}, {"quantity": "the polarisation that reverses by the layered hexagonal structure, in μC/cm²", "methods_and_checks": ["DFT, from structures that the learned potential PET-MAD proposed. Each semilocal functional has its own relaxations, and any other method is a single point on those of r²SCAN+rVV10. A film is a bulk cell, strained from its own composition's stress-free wurtzite phase. The nearest checks against measurements follow, for r²SCAN+rVV10. The polarisation, against the remanent one of AlScN, AlBN, AlYN, AlGdN, GaScN and ZnMgO films: 7% off on 15 values (mark 10%); the changes are 37% off; 6 of 6 go the right way. This met our marks."], "members": [{"member": "-3%", "r²SCAN+rVV10": 147.2, "r²SCAN": 146.7, "PBEsol": 146.6, "LDA": 149.3}, {"member": "-2%", "r²SCAN+rVV10": 142.1, "r²SCAN": 141.8, "PBEsol": 141.5, "LDA": 144.0}, {"member": "-1%", "r²SCAN+rVV10": 137.3, "r²SCAN": 136.9, "PBEsol": 136.5, "LDA": 138.9}, {"member": "0%", "r²SCAN+rVV10": 132.5, "r²SCAN": 132.2, "PBEsol": 131.7, "LDA": 133.9}, {"member": "1%", "r²SCAN+rVV10": 127.9, "r²SCAN": 127.7, "PBEsol": 126.9, "LDA": 129.0}, {"member": "2%", "r²SCAN+rVV10": 123.3, "r²SCAN": 123.3, "PBEsol": 122.2, "LDA": 124.2}, {"member": "3%", "r²SCAN+rVV10": 118.8, "r²SCAN": 118.9, "PBEsol": 117.5, "LDA": 119.3}], "agreement": {"margin": 0.3, "all methods": {"on_each_member's_sign": {"agree": 7, "disagree": 0}, "on_each_pair's_order": {"agree": 21, "disagree": 0}}, "r²SCAN against r²SCAN+rVV10": {"on_each_member's_sign": {"agree": 7, "disagree": 0}, "on_each_pair's_order": {"agree": 21, "disagree": 0}, "mean_difference": -0.229, "mean_absolute_difference_as_percent_of_the_mean_size": 0.2, "mean_absolute_difference_in_changes_between_members_as_percent_of_their_mean_size": 2.0}, "PBEsol against r²SCAN+rVV10": {"on_each_member's_sign": {"agree": 7, "disagree": 0}, "on_each_pair's_order": {"agree": 21, "disagree": 0}, "mean_difference": -0.886, "mean_absolute_difference_as_percent_of_the_mean_size": 0.7, "mean_absolute_difference_in_changes_between_members_as_percent_of_their_mean_size": 2.5}, "LDA against r²SCAN+rVV10": {"on_each_member's_sign": {"agree": 7, "disagree": 0}, "on_each_pair's_order": {"agree": 21, "disagree": 0}, "mean_difference": 1.36, "mean_absolute_difference_as_percent_of_the_mean_size": 1.0, "mean_absolute_difference_in_changes_between_members_as_percent_of_their_mean_size": 5.5}}}]}